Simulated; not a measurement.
{"formula": "C15H14BrN3O4", "space_group": "P2_1", "property": "Bader charges", "method": {"name": "r²SCAN+rVV10, with Bader's analysis of the density", "program": "our DFT code", "known_error": "In our tests on over 100 crystals, our DFT code's and VASP's mean charges of an element differed by 0.01 e in the median, and by about 0.3 e at most, in perchlorates, where our DFT code's match a calculation with all the electrons."}, "notes": ["Sites are numbered by element in the order of the structure's list, and are given only where an element's atoms differ by 0.05 e or more.", "A Bader charge is not an oxidation state: in a salt it's usually smaller, and in an alloy it also counts how the atoms share the space.", "Our own script averages the atoms' charges, and gives any maximum of the density on a bond between two like atoms of a non-metal or metalloid to those atoms.", "The remaining notes are on the crystal's structure and ground state.", "In a crystal of molecules, the gap in r²SCAN+rVV10 was typically 35 to 45% narrower than by G₀W₀ in our tests."], "structure": {"cell": {"a": 7.204, "b": 12.93, "c": 7.953, "beta": 104.05}, "sites": [["C", "2a", 0.0987, -0.0016, 0.353], ["C", "2a", 0.104, 0.1237, 0.5947], ["C", "2a", 0.1167, 0.489, 0.729], ["C", "2a", 0.162, 0.1429, 0.7693], ["C", "2a", 0.1536, 0.4068, 0.024], ["C", "2a", 0.1622, 0.495, 0.9257], ["C", "2a", 0.1956, 0.8923, 0.3676], ["C", "2a", 0.2035, 0.409, 0.2042], ["C", "2a", 0.228, 0.5854, 0.0181], ["C", "2a", 0.2347, 0.9549, 0.6402], ["C", "2a", 0.2553, 0.0655, 0.8813], ["C", "2a", 0.2707, 0.5, 0.2908], ["C", "2a", 0.2859, 0.5888, 0.1976], ["C", "2a", 0.2919, 0.9699, 0.8179], ["C", "2a", 0.374, 0.3785, 0.7081], ["H", "2a", 0.0312, 0.1789, 0.499], ["H", "2a", 0.1044, 0.3355, 0.9575], ["H", "2a", 0.1347, 0.2184, 0.8158], ["H", "2a", 0.1687, 0.0536, 0.2842], ["H", "2a", 0.1898, 0.5527, 0.6803], ["H", "2a", 0.1932, 0.3388, 0.2756], ["H", "2a", 0.3133, 0.5034, 0.4308], ["H", "2a", 0.3035, 0.0819, 1.0191], ["H", "2a", 0.3372, 0.6606, 0.2624], ["H", "2a", 0.343, 0.8072, 0.5897], ["H", "2a", 0.3636, 0.908, 0.8998], ["H", "2a", 0.4013, 0.3163, 0.6247], ["H", "2a", 0.4271, 0.3557, 0.8432], ["H", "2a", 0.447, 0.4494, 0.6845], ["O", "2a", 0.1051, 0.7032, 0.8015], ["O", "2a", 0.1717, 0.3941, 0.667], ["O", "2a", 0.208, 0.8356, 0.2503], ["O", "2a", 0.3733, 0.7393, 0.9844], ["N", "2a", 0.1389, 0.03, 0.5352], ["N", "2a", 0.2369, 0.6828, 0.9284], ["N", "2a", 0.2649, 0.8731, 0.5422], ["Br", "2a", 0.4722, 0.1663, 0.3572]], "relaxed_in": "r²SCAN+rVV10", "starting_structure": "a measured one from the Crystallography Open Database"}, "values": {"mean_charges_e": {"C": 0.3, "H": 0.13, "O": -0.83, "N": -0.77, "Br": -0.74}, "charges_of_unlike_sites_e": {"C1": 0.29, "C2": 0.45, "C3": 0.56, "C4": 0.06, "C5": -0.01, "C6": -0.01, "C7": 1.57, "C8": -0.03, "C9": 0.21, "C10": 0.96, "C11": -0.01, "C12": -0.02, "C13": 0.0, "C14": 0.07, "C15": 0.43, "H1": 0.16, "H2": 0.08, "H3": 0.1, "H4": 0.16, "H5": 0.08, "H6": 0.1, "H7": 0.08, "H8": 0.12, "H9": 0.14, "H10": 0.52, "H11": 0.15, "H12": 0.07, "H13": 0.05, "H14": 0.03, "O1": -0.52, "O2": -1.12, "O3": -1.21, "O4": -0.47, "N1": -1.33, "N2": 0.37, "N3": -1.33}, "mean_basin_volumes_Å3": {"C": 9.5, "H": 5.6, "O": 15.9, "N": 10.8, "Br": 41.2}}, "ground_state": {"method": "r²SCAN+rVV10", "program": "our DFT code", "energy_above_hull_meV_per_atom": 327, "magnetic_order": "none"}, "run_times": {"this_property": ["Our DFT code, r²SCAN+rVV10 single point with Bader charges (74 atoms, 60 k-points): 47 s on 16 vCPUs (AMD EPYC)."]}}